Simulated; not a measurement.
{"formula": "CdInAsS", "space_group": "R3m", "property": "point defect", "of": {"defect": "Y on Cd's site"}, "method": {"name": "HSE06 supercell at one k-point, with the atoms held where r²SCAN+rVV10 left them after a search in PBEsol, and corrected for its size", "program": "VASP 6.6.1, with our DFT code for the band gap and the permittivities, and pydefect 0.10.1 for the correction"}, "notes": ["Charges from +1 to −1 were calculated, in a supercell of 48 atoms whose images lie 11.2 Å apart. There, at one mean-value k-point, away from Γ, VASP relaxed nine defect structures with PBEsol, and then, with r²SCAN+rVV10, the best at each charge that the defect held. A relaxation stops, often at its first step in the second functional, once it is predicted to gain under 4 meV more in the first or 8 meV in the second, and that gain is counted. One that runs out of steps may have up to 50 meV left. The size correction (after Kumagai and Oba) uses a static permittivity of 11.4 to 12.4 by axis.", "Only the nearest neighbours are listed, so longer bonds may be left out.", "A shallow level's depth isn't the hybrid's own, since the model takes its mass and permittivity from the study in r²SCAN."], "caution": "Some of these results are doubtful; see the notes after them.", "structure": {"cell": {"a": 4.232, "c": 20.628}, "sites": [["Cd", "3a", 0, 0, 0], ["In", "3a", 0, 0, 0.4981], ["As", "3a", 0, 0, 0.8733], ["S", "3a", 0, 0, 0.3753]], "relaxed_in": "r²SCAN+rVV10", "starting_structure": "a calculated one, made by putting other elements into a structure from the Materials Project or the Crystallography Open Database and relaxing it with the learned potential PET-OMat"}, "values": {"host_band_gap_eV": 0.91, "stable_charges": [1, 0], "transition_levels": [{"charges": "+1/0", "above_valence_band_eV": 0.91, "below_conduction_band_eV": 0.0, "kind": "shallow donor"}]}, "ground_state": {"method": "r²SCAN+rVV10", "program": "our DFT code", "energy_above_hull_meV_per_atom": 20, "magnetic_order": "none"}, "notes_on_the_results": {"notes": ["VASP then ran HSE06 on two of the defect's structures and on the perfect cell, with the atoms held. Those are the states that were stable in r²SCAN or might become so, and the hybrid hasn't tested any other charge. The valence-band top is the perfect cell's highest level, moved by r²SCAN's step from its k-point to the true top, and the gap of 0.9 eV is HSE06's by our DFT code.", "As the Fermi level rises through the gap, the defect's charge goes from +1 to 0. (+1/0) is shallow: no deeper state of its electron was found, and a hydrogen-like model with a calculated band mass of 0.089 free-electron masses binds it by under 0.01 eV. No negative state was found to be stable in the gap.", "Counting from the valence-band top, the study from r²SCAN+rVV10's energies, in the same gap, has (+1/0) shallow, under 0.01 eV from the conduction-band bottom by a hydrogen-like model.", "At a charge of +1, it has 3 S at 2.63 Å and 1 As at 2.78 Å, where Cd had 3 S at 2.59 Å and 1 As at 2.61 Å.", "In HSE06 some of the charge is in a band at a charge of 0, so that state is left out.", "At a charge of −1 the extra electrons spread widely from each of the search's usual starting structures that settled in PBEsol, whose conduction band lies too low. So three distorted starting structures were relaxed again at a k-point where that band lies 0.61 eV higher. The lowest structure that kept those electrons localised was relaxed in r²SCAN+rVV10 at the usual k-point, and kept them there too.", "These further numbers aren't settled. A state at a charge of 0 isn't counted, since some of the charge is in a band. If it is counted, then by HSE06's own states, at +1 and 0, (+1/0) lies 0.83 eV inside the conduction band. The energy of so spread an electron depends on the cell. At its one k-point, the perfect crystal's lowest empty level lies 1.08 eV above the conduction-band bottom, and the electron gains up to 0.10 eV by exchange with itself.", "The remaining notes are on the crystal's structure and ground state.", "At its size, the gap in r²SCAN+rVV10 is typically 20 to 40% too narrow, by our tests, and can be under half the real one."], "on_the_method": {"known_error": "Twenty donors' levels were 0.13 eV from measured ones on average, but the eight deeper than 0.1 eV were 0.3 off and the worst 1.2."}}, "run_times": {"this_property": ["Our DFT code, r²SCAN single point, 2 runs (4 atoms): 3 s (108 k-points) and 4 s (392 k-points) on 4 vCPUs.", "Our DFT code, r²SCAN single point with band energies, 4 runs (4 atoms, 242 k-points): from 5 s (bands at 19 k-points) to 9 s (bands at 150 k-points) on 4 vCPUs (Intel Xeon), summing to 28 s.", "Our DFT code, HSE06 single point with band energies (4 atoms, 196 k-points, bands at 1 k-point): 35 s on 16 vCPUs (AMD EPYC).", "Our DFT code, r²SCAN single point with band energies (4 atoms, 196 k-points, bands at 4 k-points): 7 s on 4 vCPUs (AMD EPYC).", "Our DFT code, r²SCAN DFPT Γ-point phonons, permittivity and Born charges with their ground state (4 atoms, 392 k-points, further k-points of its own for the field's response): 40 s on 16 vCPUs (AMD EPYC).", "pydefect, finite-size charge corrections, 10 runs: 2 to 3 s each on 4 vCPUs (AMD EPYC), summing to 23 s.", "Its runs, timed or not, include those on the perfect crystal, and the semilocal search for the defect's structures."]}}